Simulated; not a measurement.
{"formula": "CrMo2Se2S4", "space_group": "R3m", "property": "orbital make-up of the electronic states", "method": {"name": "r²SCAN+rVV10, with Löwdin's projections of the states", "program": "our DFT code", "known_error": "In our tests on 61 crystals, our DFT code and VASP agreed within 0.05 eV on a centre and 1 point on a share nine times in ten, but another choice of orbitals often changes a share by 10 to 60% of itself, and typically moves a centre by 0.1 eV, or by 0.3 for an early metal's d and 0.7 for a metal's p."}, "notes": ["Our DFT code projects the states on free atoms' orbitals, made orthogonal by Löwdin's method, and our own script averages over energy, so counts and shares are approximate.", "A shell's centre is the mean energy of the middle 80% of its filled states, over all its element's atoms, and its marks are the means around their 10% and 90% points. Its count includes its share of the bonds, so a formally empty shell has one too.", "Energies are from the valence-band top, and states are counted down to −17 eV. A shell may have gaps between its marks, so its centre is a mean and needn't be a level. Weight in a distant band can pull a mark far out, and the centre too.", "The shares of the highest filled and the lowest empty state are means over any states that are degenerate with them. Those within 0.3 eV can differ, since a flatter band nearby can outweigh that state.", "The rest of the states lies in shells that aren't named, such as most elements' outer s, or in no orbital, as between the atoms. Most metals' empty p shells aren't projected on, so their neighbours' counts and shares take in part of that weight.", "These states are calculated without spin–orbit coupling, which would split Se 4p.", "The remaining notes are on the crystal's structure and ground state.", "r²SCAN+rVV10 can choose the wrong magnetic order, or give one to a crystal that really has none."], "caution": "The crystal's structure or ground state is in some doubt; see the notes after the results.", "values": {"filled_shells": {"Cr 3d": {"electrons_per_atom": 5.0, "centre_eV": -2.29, "lower_mark_eV": -5.9, "upper_mark_eV": -0.7}, "Mo 4d": {"electrons_per_atom": 5.1, "centre_eV": -3.63, "lower_mark_eV": null, "upper_mark_eV": -1.2}, "Se 4p": {"electrons_per_atom": 4.3, "centre_eV": -3.21, "lower_mark_eV": -5.6, "upper_mark_eV": -1.1}, "S 3p": {"electrons_per_atom": 4.3, "centre_eV": -3.89, "lower_mark_eV": -6.1, "upper_mark_eV": -1.8}}, "shares_within_0.3_eV_of_the_valence_band_top_percent": {"Mo 4d": 33, "Cr 3d": 22, "S 3p": 21, "Se 4p": 19, "the rest": 5}, "shares_within_0.3_eV_of_the_conduction_band_bottom_percent": {"Cr 3d": 51, "Se 4p": 43, "Mo 4d": 1, "S 3p": 1, "the rest": 4}, "shares_of_the_highest_filled_state_percent": {"Mo 4d": 55, "S 3p": 35, "Se 4p": 4, "the rest": 6}, "shares_of_the_lowest_empty_state_percent": {"Cr 3d": 52, "Se 4p": 42, "Mo 4d": 1, "S 3p": 1, "the rest": 4}}, "structure": {"cell": {"a": 3.203, "c": 56.737}, "sites": [["Cr", "3a", 0, 0, 0], ["Mo", "3a", 0, 0, 0.2213], ["Mo", "3a", 0, 0, 0.4454], ["Se", "3a", 0, 0, 0.3052], ["Se", "3a", 0, 0, 0.3615], ["S", "3a", 0, 0, 0.0849], ["S", "3a", 0, 0, 0.1394], ["S", "3a", 0, 0, 0.5274], ["S", "3a", 0, 0, 0.5819]], "relaxed_in": "r²SCAN+rVV10", "starting_structure": "a calculated one from the Alexandria database"}, "ground_state": {"method": "r²SCAN+rVV10", "program": "our DFT code", "energy_above_hull_meV_per_atom": 62, "magnetic_order": "antiferromagnetic"}, "notes_on_the_results": {"notes": ["Part of Mo 4d lies far down, among the s bands, which pull its lower mark down to −8.8 eV, so that isn't given as a value.", "The remaining notes are on the crystal's structure and ground state.", "The crystal's relaxation began in space group P3m1 with 9 atoms in the primitive cell, and didn't keep that symmetry.", "Calculated moments can open a gap as narrow as this crystal's in one that is really a metal, as r²SCAN's do in TaSe₂, though a real gap may also be wider."]}, "run_times": {"this_property": ["Our DFT code, r²SCAN+rVV10 single point with density of states (36 atoms, 90 k-points, 270-point k-mesh for the density of states, spin-polarised): 13 min on 16 vCPUs (AMD EPYC)."]}}